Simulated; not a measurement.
{"series": "A free film of polar orthorhombic (Pca2₁) Hf0.5Zr0.5O2 with (101) faces, 8 layers of cations thick, with 1 × (OH⁻ added on the polarisation's positive face and H⁺ added on its negative one) in the cell", "what_changes": "the strain", "about": "These values are gathered from the members' own records, and the series may have further members that aren't given here. A pair of members is compared in the methods that have both. The methods disagree on it if two put it in opposite orders, each by more than any stated margin, and it's otherwise too close to tell if one is within that margin. Signs are counted likewise. A percentage is null where the mean size is within the margin. Agreement between methods doesn't show that they're right.", "quantities": [{"quantity": "the mean surface energy of its two faces, against free H2O at 0 K, in J/m²", "methods_and_checks": ["Single points, in VASP unless another code is named, on r²SCAN+rVV10 structures that the learned potential PET-MAD searched, at 0 K with static nuclei. One-shot HSE06 is HSE06's energy and levels on r²SCAN+rVV10's orbitals, without self-consistency. It hasn't been checked against measurements. A search with twice the effort, from another seed, found a lower form, by over 0.02 J/m², in 3 of 34 films with an ending or moved ions that keep their phase. The largest gain was 0.09 J/m², or 8% of their mean surface energy. The records give the forms so found, but a film with no such start may have missed as much."], "members": [{"member": "at -3% biaxial strain", "note": "The bare film that its change counts from is only metastable, 0.17 J/m² over one that has left the phase, in r²SCAN+rVV10.", "r²SCAN+rVV10": 1.341, "r²SCAN": 1.129, "PBEsol": 1.064, "LDA": 1.229, "one-shot HSE06": 1.074, "HSE06": 1.07}, {"member": "at -1.5% biaxial strain", "note": "The bare film that its change counts from is only metastable, 0.16 J/m² over one that has left the phase, in r²SCAN+rVV10.", "r²SCAN+rVV10": 1.409, "r²SCAN": 1.201, "PBEsol": 1.134, "LDA": 1.297, "one-shot HSE06": 1.144, "HSE06": 1.14}, {"member": "at its crystal's own lattice", "note": "The bare film that its change counts from is only metastable, 0.21 J/m² over one that has left the phase, in r²SCAN+rVV10.", "r²SCAN+rVV10": 1.465, "r²SCAN": 1.259, "PBEsol": 1.192, "LDA": 1.356, "one-shot HSE06": 1.198, "HSE06": 1.194}, {"member": "at +1.5% biaxial strain", "note": "The bare film that its change counts from is only metastable, 0.18 J/m² over one that has left the phase, in r²SCAN+rVV10.", "r²SCAN+rVV10": 1.488, "r²SCAN": 1.273, "PBEsol": 1.181, "LDA": 1.328, "one-shot HSE06": 1.171, "HSE06": 1.166}, {"member": "at +3% biaxial strain", "note": "Its faces have over 11 μC/cm² of uncancelled charge. The bare film that its change counts from is only metastable, 0.12 J/m² over one that has left the phase, in r²SCAN+rVV10."}, {"member": "with its lattice free", "r²SCAN+rVV10": 1.376, "r²SCAN": 1.187, "PBEsol": 1.097, "LDA": 1.213, "one-shot HSE06": 1.111, "HSE06": 1.107}], "agreement": {"margin": 0.02, "all methods": {"on_each_member's_sign": {"agree": 5, "disagree": 0}, "on_each_pair's_order": {"agree": 7, "disagree": 1, "too_close_to_tell": 2}}, "r²SCAN against r²SCAN+rVV10": {"on_each_member's_sign": {"agree": 5, "disagree": 0}, "on_each_pair's_order": {"agree": 8, "disagree": 0, "too_close_to_tell": 2}, "mean_difference": -0.206, "mean_absolute_difference_as_percent_of_the_mean_size": 14.6, "mean_absolute_difference_in_changes_between_members_as_percent_of_their_mean_size": 15.1}, "PBEsol against r²SCAN+rVV10": {"on_each_member's_sign": {"agree": 5, "disagree": 0}, "on_each_pair's_order": {"agree": 9, "disagree": 0, "too_close_to_tell": 1}, "mean_difference": -0.282, "mean_absolute_difference_as_percent_of_the_mean_size": 19.9, "mean_absolute_difference_in_changes_between_members_as_percent_of_their_mean_size": 18.8}, "LDA against r²SCAN+rVV10": {"on_each_member's_sign": {"agree": 5, "disagree": 0}, "on_each_pair's_order": {"agree": 8, "disagree": 1, "too_close_to_tell": 1}, "mean_difference": -0.131, "mean_absolute_difference_as_percent_of_the_mean_size": 9.3, "mean_absolute_difference_in_changes_between_members_as_percent_of_their_mean_size": 40.7}, "one-shot HSE06 against r²SCAN+rVV10": {"on_each_member's_sign": {"agree": 5, "disagree": 0}, "on_each_pair's_order": {"agree": 9, "disagree": 1}, "mean_difference": -0.276, "mean_absolute_difference_as_percent_of_the_mean_size": 19.5, "mean_absolute_difference_in_changes_between_members_as_percent_of_their_mean_size": 27.7}, "HSE06 against r²SCAN+rVV10": {"on_each_member's_sign": {"agree": 5, "disagree": 0}, "on_each_pair's_order": {"agree": 9, "disagree": 1}, "mean_difference": -0.28, "mean_absolute_difference_as_percent_of_the_mean_size": 19.8, "mean_absolute_difference_in_changes_between_members_as_percent_of_their_mean_size": 28.2}}}, {"quantity": "the film's energy over the compound's usual crystal, against free H2O at 0 K, in meV per cation", "methods_and_checks": ["Single points, in VASP unless another code is named, on r²SCAN+rVV10 structures that the learned potential PET-MAD searched, at 0 K with static nuclei. One-shot HSE06 is HSE06's energy and levels on r²SCAN+rVV10's orbitals, without self-consistency. It hasn't been checked against measurements. A search with twice the effort, from another seed, found a lower form, by over 0.02 J/m², in 3 of 34 films with an ending or moved ions that keep their phase. The largest gain was 0.09 J/m², or 8% of their mean surface energy. The records give the forms so found, but a film with no such start may have missed as much."], "members": [{"member": "at -3% biaxial strain", "note": "The bare film that its change counts from is only metastable, 0.17 J/m² over one that has left the phase, in r²SCAN+rVV10.", "r²SCAN+rVV10": 480.1, "r²SCAN": 450.2, "PBEsol": 411.9, "LDA": 410.1, "one-shot HSE06": 434.6, "HSE06": 433.9}, {"member": "at -1.5% biaxial strain", "note": "The bare film that its change counts from is only metastable, 0.16 J/m² over one that has left the phase, in r²SCAN+rVV10.", "r²SCAN+rVV10": 450.5, "r²SCAN": 414.1, "PBEsol": 386.5, "LDA": 402.7, "one-shot HSE06": 403.6, "HSE06": 402.9}, {"member": "at its crystal's own lattice", "note": "The bare film that its change counts from is only metastable, 0.21 J/m² over one that has left the phase, in r²SCAN+rVV10.", "r²SCAN+rVV10": 459.3, "r²SCAN": 416.0, "PBEsol": 397.4, "LDA": 432.5, "one-shot HSE06": 410.1, "HSE06": 409.3}, {"member": "at +1.5% biaxial strain", "note": "The bare film that its change counts from is only metastable, 0.18 J/m² over one that has left the phase, in r²SCAN+rVV10.", "r²SCAN+rVV10": 496.0, "r²SCAN": 442.5, "PBEsol": 423.5, "LDA": 471.8, "one-shot HSE06": 429.6, "HSE06": 428.4}, {"member": "at +3% biaxial strain", "note": "Its faces have over 11 μC/cm² of uncancelled charge. The bare film that its change counts from is only metastable, 0.12 J/m² over one that has left the phase, in r²SCAN+rVV10.", "r²SCAN+rVV10": 543.3, "r²SCAN": 483.6, "PBEsol": 470.2, "LDA": 536.0, "one-shot HSE06": 475.1, "HSE06": 473.9}, {"member": "with its lattice free", "r²SCAN+rVV10": 433.8, "r²SCAN": 395.4, "PBEsol": 370.3, "LDA": 391.5, "one-shot HSE06": 385.2, "HSE06": 384.5}], "agreement": {"margin": 3.0, "all methods": {"on_each_member's_sign": {"agree": 6, "disagree": 0}, "on_each_pair's_order": {"agree": 12, "disagree": 2, "too_close_to_tell": 1}}, "r²SCAN against r²SCAN+rVV10": {"on_each_member's_sign": {"agree": 6, "disagree": 0}, "on_each_pair's_order": {"agree": 13, "disagree": 1, "too_close_to_tell": 1}, "mean_difference": -43.5, "mean_absolute_difference_as_percent_of_the_mean_size": 9.1, "mean_absolute_difference_in_changes_between_members_as_percent_of_their_mean_size": 29.1}, "PBEsol against r²SCAN+rVV10": {"on_each_member's_sign": {"agree": 6, "disagree": 0}, "on_each_pair's_order": {"agree": 15, "disagree": 0}, "mean_difference": -67.2, "mean_absolute_difference_as_percent_of_the_mean_size": 14.1, "mean_absolute_difference_in_changes_between_members_as_percent_of_their_mean_size": 12.4}, "LDA against r²SCAN+rVV10": {"on_each_member's_sign": {"agree": 6, "disagree": 0}, "on_each_pair's_order": {"agree": 14, "disagree": 1}, "mean_difference": -36.4, "mean_absolute_difference_as_percent_of_the_mean_size": 7.6, "mean_absolute_difference_in_changes_between_members_as_percent_of_their_mean_size": 56.7}, "one-shot HSE06 against r²SCAN+rVV10": {"on_each_member's_sign": {"agree": 6, "disagree": 0}, "on_each_pair's_order": {"agree": 14, "disagree": 1}, "mean_difference": -54.1, "mean_absolute_difference_as_percent_of_the_mean_size": 11.3, "mean_absolute_difference_in_changes_between_members_as_percent_of_their_mean_size": 24.5}, "HSE06 against r²SCAN+rVV10": {"on_each_member's_sign": {"agree": 6, "disagree": 0}, "on_each_pair's_order": {"agree": 14, "disagree": 1}, "mean_difference": -55.0, "mean_absolute_difference_as_percent_of_the_mean_size": 11.5, "mean_absolute_difference_in_changes_between_members_as_percent_of_their_mean_size": 25.1}}}, {"quantity": "the film's gap, in eV", "methods_and_checks": ["Single points, in VASP unless another code is named, on r²SCAN+rVV10 structures that the learned potential PET-MAD searched, at 0 K with static nuclei. One-shot HSE06 is HSE06's energy and levels on r²SCAN+rVV10's orbitals, without self-consistency. The crystals' ionisation energies in HSE06, one-shot or self-consistent, against 9 from photoemission on oxides and GaN: 7% off on average (our mark is 10%), and 3 are too large in size; the changes between them are 71% off (mark 50%), and 24 of 27 go the right way. This missed our marks. A search with twice the effort, from another seed, found a lower form, by over 0.02 J/m², in 3 of 34 films with an ending or moved ions that keep their phase. The largest gain was 0.09 J/m², or 8% of their mean surface energy. The records give the forms so found, but a film with no such start may have missed as much. With hydrogen on the faces, the levels depend on which of several nearly tied arrangements is lowest. In 33 of our first 94 watered films with several forms, those within 0.1 eV of each other differed by over 0.5 eV in the vacuum's step, and by up to 1.9 eV, or 30% of an ionisation energy. One-shot gaps are wider than self-consistent ones by 10% in TiO2, 32% in CeO2, and within 5% of them in our other compounds that had both."], "members": [{"member": "at -3% biaxial strain", "note": "The bare film that its change counts from is only metastable, 0.17 J/m² over one that has left the phase, in r²SCAN+rVV10.", "r²SCAN+rVV10": 4.15, "one-shot HSE06": 5.35, "HSE06": 5.3}, {"member": "at -1.5% biaxial strain", "note": "The bare film that its change counts from is only metastable, 0.16 J/m² over one that has left the phase, in r²SCAN+rVV10.", "r²SCAN+rVV10": 4.27, "one-shot HSE06": 5.48, "HSE06": 5.43}, {"member": "at its crystal's own lattice", "note": "The bare film that its change counts from is only metastable, 0.21 J/m² over one that has left the phase, in r²SCAN+rVV10.", "r²SCAN+rVV10": 4.38, "one-shot HSE06": 5.53, "HSE06": 5.34}, {"member": "at +1.5% biaxial strain", "note": "The bare film that its change counts from is only metastable, 0.18 J/m² over one that has left the phase, in r²SCAN+rVV10.", "r²SCAN+rVV10": 3.68, "one-shot HSE06": 4.8, "HSE06": 4.54}, {"member": "at +3% biaxial strain", "note": "Its faces have over 11 μC/cm² of uncancelled charge. The bare film that its change counts from is only metastable, 0.12 J/m² over one that has left the phase, in r²SCAN+rVV10.", "r²SCAN+rVV10": 3.64, "one-shot HSE06": 4.76, "HSE06": 4.49}, {"member": "with its lattice free", "r²SCAN+rVV10": 4.37, "one-shot HSE06": 5.58, "HSE06": 5.51}], "agreement": {"margin": 0.05, "all methods": {"on_each_member's_sign": {"agree": 6, "disagree": 0}, "on_each_pair's_order": {"agree": 11, "disagree": 1, "too_close_to_tell": 3}}, "one-shot HSE06 against r²SCAN+rVV10": {"on_each_member's_sign": {"agree": 6, "disagree": 0}, "on_each_pair's_order": {"agree": 12, "disagree": 0, "too_close_to_tell": 3}, "mean_difference": 1.17, "mean_absolute_difference_as_percent_of_the_mean_size": 28.6, "mean_absolute_difference_in_changes_between_members_as_percent_of_their_mean_size": 13.1}, "HSE06 against r²SCAN+rVV10": {"on_each_member's_sign": {"agree": 6, "disagree": 0}, "on_each_pair's_order": {"agree": 11, "disagree": 1, "too_close_to_tell": 3}, "mean_difference": 1.02, "mean_absolute_difference_as_percent_of_the_mean_size": 25.0, "mean_absolute_difference_in_changes_between_members_as_percent_of_their_mean_size": 44.1}}}, {"quantity": "the crystal's ionisation energy through the film's faces, as their mean, in eV", "methods_and_checks": ["Single points, in VASP unless another code is named, on r²SCAN+rVV10 structures that the learned potential PET-MAD searched, at 0 K with static nuclei. One-shot HSE06 is HSE06's energy and levels on r²SCAN+rVV10's orbitals, without self-consistency. The crystals' ionisation energies in HSE06, one-shot or self-consistent, against 9 from photoemission on oxides and GaN: 7% off on average (our mark is 10%), and 3 are too large in size; the changes between them are 71% off (mark 50%), and 24 of 27 go the right way. This missed our marks. A search with twice the effort, from another seed, found a lower form, by over 0.02 J/m², in 3 of 34 films with an ending or moved ions that keep their phase. The largest gain was 0.09 J/m², or 8% of their mean surface energy. The records give the forms so found, but a film with no such start may have missed as much. With hydrogen on the faces, the levels depend on which of several nearly tied arrangements is lowest. In 33 of our first 94 watered films with several forms, those within 0.1 eV of each other differed by over 0.5 eV in the vacuum's step, and by up to 1.9 eV, or 30% of an ionisation energy. One-shot gaps are wider than self-consistent ones by 10% in TiO2, 32% in CeO2, and within 5% of them in our other compounds that had both."], "members": [{"member": "at -3% biaxial strain", "note": "The bare film that its change counts from is only metastable, 0.17 J/m² over one that has left the phase, in r²SCAN+rVV10.", "r²SCAN+rVV10": 6.38, "one-shot HSE06": 7.13, "HSE06": 7.06}, {"member": "at -1.5% biaxial strain", "note": "The bare film that its change counts from is only metastable, 0.16 J/m² over one that has left the phase, in r²SCAN+rVV10.", "r²SCAN+rVV10": 6.28, "one-shot HSE06": 7.03, "HSE06": 6.95}, {"member": "at its crystal's own lattice", "note": "The bare film that its change counts from is only metastable, 0.21 J/m² over one that has left the phase, in r²SCAN+rVV10.", "r²SCAN+rVV10": 6.21, "one-shot HSE06": 6.96, "HSE06": 6.88}, {"member": "at +1.5% biaxial strain", "note": "The bare film that its change counts from is only metastable, 0.18 J/m² over one that has left the phase, in r²SCAN+rVV10.", "r²SCAN+rVV10": 6.67, "one-shot HSE06": 7.42, "HSE06": 7.4}, {"member": "at +3% biaxial strain", "note": "Its faces have over 11 μC/cm² of uncancelled charge. The bare film that its change counts from is only metastable, 0.12 J/m² over one that has left the phase, in r²SCAN+rVV10."}, {"member": "with its lattice free", "r²SCAN+rVV10": 6.24, "one-shot HSE06": 6.99, "HSE06": 6.91}], "agreement": {"margin": 0.05, "all methods": {"on_each_member's_sign": {"agree": 5, "disagree": 0}, "on_each_pair's_order": {"agree": 8, "disagree": 0, "too_close_to_tell": 2}}, "one-shot HSE06 against r²SCAN+rVV10": {"on_each_member's_sign": {"agree": 5, "disagree": 0}, "on_each_pair's_order": {"agree": 8, "disagree": 0, "too_close_to_tell": 2}, "mean_difference": 0.75, "mean_absolute_difference_as_percent_of_the_mean_size": 11.8, "mean_absolute_difference_in_changes_between_members_as_percent_of_their_mean_size": 0.0}, "HSE06 against r²SCAN+rVV10": {"on_each_member's_sign": {"agree": 5, "disagree": 0}, "on_each_pair's_order": {"agree": 8, "disagree": 0, "too_close_to_tell": 2}, "mean_difference": 0.684, "mean_absolute_difference_as_percent_of_the_mean_size": 10.8, "mean_absolute_difference_in_changes_between_members_as_percent_of_their_mean_size": 12.3}}}, {"quantity": "the energy of the change from the bare film, against free H2O at 0 K, in eV for each pair of charges", "methods_and_checks": ["Single points, in VASP unless another code is named, on r²SCAN+rVV10 structures that the learned potential PET-MAD searched, at 0 K with static nuclei. One-shot HSE06 is HSE06's energy and levels on r²SCAN+rVV10's orbitals, without self-consistency. It hasn't been checked against measurements. A search with twice the effort, from another seed, found a lower form, by over 0.02 J/m², in 3 of 34 films with an ending or moved ions that keep their phase. The largest gain was 0.09 J/m², or 8% of their mean surface energy. The records give the forms so found, but a film with no such start may have missed as much."], "members": [{"member": "at -3% biaxial strain", "note": "The bare film that its change counts from is only metastable, 0.17 J/m² over one that has left the phase, in r²SCAN+rVV10.", "r²SCAN+rVV10": -4.002, "r²SCAN": -3.694, "PBEsol": -3.57, "LDA": -4.137, "one-shot HSE06": -3.347, "HSE06": -3.338}, {"member": "at -1.5% biaxial strain", "note": "The bare film that its change counts from is only metastable, 0.16 J/m² over one that has left the phase, in r²SCAN+rVV10.", "r²SCAN+rVV10": -3.805, "r²SCAN": -3.541, "PBEsol": -3.37, "LDA": -3.839, "one-shot HSE06": -3.203, "HSE06": -3.195}, {"member": "at its crystal's own lattice", "note": "The bare film that its change counts from is only metastable, 0.21 J/m² over one that has left the phase, in r²SCAN+rVV10.", "r²SCAN+rVV10": -3.41, "r²SCAN": -3.181, "PBEsol": -2.941, "LDA": -3.217, "one-shot HSE06": -2.78, "HSE06": -2.764}, {"member": "at +1.5% biaxial strain", "note": "The bare film that its change counts from is only metastable, 0.18 J/m² over one that has left the phase, in r²SCAN+rVV10.", "r²SCAN+rVV10": -2.891, "r²SCAN": -2.75, "PBEsol": -2.583, "LDA": -2.845, "one-shot HSE06": -2.509, "HSE06": -2.501}, {"member": "at +3% biaxial strain", "note": "Its faces have over 11 μC/cm² of uncancelled charge. The bare film that its change counts from is only metastable, 0.12 J/m² over one that has left the phase, in r²SCAN+rVV10.", "r²SCAN+rVV10": -2.63, "r²SCAN": -2.513, "PBEsol": -2.251, "LDA": -2.389, "one-shot HSE06": -2.188, "HSE06": -2.18}], "agreement": {"margin": 0.03, "all methods": {"on_each_member's_sign": {"agree": 5, "disagree": 0}, "on_each_pair's_order": {"agree": 10, "disagree": 0}}, "r²SCAN against r²SCAN+rVV10": {"on_each_member's_sign": {"agree": 5, "disagree": 0}, "on_each_pair's_order": {"agree": 10, "disagree": 0}, "mean_difference": 0.212, "mean_absolute_difference_as_percent_of_the_mean_size": 6.3, "mean_absolute_difference_in_changes_between_members_as_percent_of_their_mean_size": 13.8}, "PBEsol against r²SCAN+rVV10": {"on_each_member's_sign": {"agree": 5, "disagree": 0}, "on_each_pair's_order": {"agree": 10, "disagree": 0}, "mean_difference": 0.405, "mean_absolute_difference_as_percent_of_the_mean_size": 12.1, "mean_absolute_difference_in_changes_between_members_as_percent_of_their_mean_size": 10.3}, "LDA against r²SCAN+rVV10": {"on_each_member's_sign": {"agree": 5, "disagree": 0}, "on_each_pair's_order": {"agree": 10, "disagree": 0}, "mean_difference": 0.0622, "mean_absolute_difference_as_percent_of_the_mean_size": 3.9, "mean_absolute_difference_in_changes_between_members_as_percent_of_their_mean_size": 26.8}, "one-shot HSE06 against r²SCAN+rVV10": {"on_each_member's_sign": {"agree": 5, "disagree": 0}, "on_each_pair's_order": {"agree": 10, "disagree": 0}, "mean_difference": 0.542, "mean_absolute_difference_as_percent_of_the_mean_size": 16.2, "mean_absolute_difference_in_changes_between_members_as_percent_of_their_mean_size": 20.1}, "HSE06 against r²SCAN+rVV10": {"on_each_member's_sign": {"agree": 5, "disagree": 0}, "on_each_pair's_order": {"agree": 10, "disagree": 0}, "mean_difference": 0.552, "mean_absolute_difference_as_percent_of_the_mean_size": 16.5, "mean_absolute_difference_in_changes_between_members_as_percent_of_their_mean_size": 20.3}}}, {"quantity": "the mean surface stress, in N/m", "methods_and_checks": ["Single points, in VASP unless another code is named, on r²SCAN+rVV10 structures that the learned potential PET-MAD searched, at 0 K with static nuclei. One-shot HSE06 is HSE06's energy and levels on r²SCAN+rVV10's orbitals, without self-consistency. It hasn't been checked against measurements. A search with twice the effort, from another seed, found a lower form, by over 0.02 J/m², in 3 of 34 films with an ending or moved ions that keep their phase. The largest gain was 0.09 J/m², or 8% of their mean surface energy. The records give the forms so found, but a film with no such start may have missed as much."], "members": [{"member": "at -3% biaxial strain", "note": "The bare film that its change counts from is only metastable, 0.17 J/m² over one that has left the phase, in r²SCAN+rVV10.", "r²SCAN+rVV10": 3.79}, {"member": "at -1.5% biaxial strain", "note": "The bare film that its change counts from is only metastable, 0.16 J/m² over one that has left the phase, in r²SCAN+rVV10.", "r²SCAN+rVV10": 3.44}, {"member": "at its crystal's own lattice", "note": "The bare film that its change counts from is only metastable, 0.21 J/m² over one that has left the phase, in r²SCAN+rVV10.", "r²SCAN+rVV10": 3.11}, {"member": "at +1.5% biaxial strain", "note": "The bare film that its change counts from is only metastable, 0.18 J/m² over one that has left the phase, in r²SCAN+rVV10.", "r²SCAN+rVV10": -0.02}, {"member": "at +3% biaxial strain", "note": "Its faces have over 11 μC/cm² of uncancelled charge. The bare film that its change counts from is only metastable, 0.12 J/m² over one that has left the phase, in r²SCAN+rVV10."}]}, {"quantity": "the vacuum's level beside the polarisation's negative face, over that beside its positive one, in eV", "methods_and_checks": ["Single points, in VASP unless another code is named, on r²SCAN+rVV10 structures that the learned potential PET-MAD searched, at 0 K with static nuclei. One-shot HSE06 is HSE06's energy and levels on r²SCAN+rVV10's orbitals, without self-consistency. It hasn't been checked against measurements. A search with twice the effort, from another seed, found a lower form, by over 0.02 J/m², in 3 of 34 films with an ending or moved ions that keep their phase. The largest gain was 0.09 J/m², or 8% of their mean surface energy. The records give the forms so found, but a film with no such start may have missed as much. With hydrogen on the faces, the levels depend on which of several nearly tied arrangements is lowest. In 33 of our first 94 watered films with several forms, those within 0.1 eV of each other differed by over 0.5 eV in the vacuum's step, and by up to 1.9 eV, or 30% of an ionisation energy."], "members": [{"member": "at -3% biaxial strain", "note": "The bare film that its change counts from is only metastable, 0.17 J/m² over one that has left the phase, in r²SCAN+rVV10.", "r²SCAN+rVV10": 0.0, "r²SCAN": -0.01, "PBEsol": 0.02, "LDA": 0.06}, {"member": "at -1.5% biaxial strain", "note": "The bare film that its change counts from is only metastable, 0.16 J/m² over one that has left the phase, in r²SCAN+rVV10.", "r²SCAN+rVV10": -0.03, "r²SCAN": -0.04, "PBEsol": -0.01, "LDA": 0.03}, {"member": "at its crystal's own lattice", "note": "The bare film that its change counts from is only metastable, 0.21 J/m² over one that has left the phase, in r²SCAN+rVV10.", "r²SCAN+rVV10": -0.14, "r²SCAN": -0.15, "PBEsol": -0.11, "LDA": -0.07}, {"member": "at +1.5% biaxial strain", "note": "The bare film that its change counts from is only metastable, 0.18 J/m² over one that has left the phase, in r²SCAN+rVV10.", "r²SCAN+rVV10": -1.52, "r²SCAN": -1.53, "PBEsol": -1.34, "LDA": -1.29}, {"member": "at +3% biaxial strain", "note": "Its faces have over 11 μC/cm² of uncancelled charge. The bare film that its change counts from is only metastable, 0.12 J/m² over one that has left the phase, in r²SCAN+rVV10.", "r²SCAN+rVV10": -1.65, "r²SCAN": -1.66, "PBEsol": -1.46, "LDA": -1.42}, {"member": "with its lattice free", "r²SCAN+rVV10": 0.05, "r²SCAN": 0.05, "PBEsol": 0.07, "LDA": 0.1}], "agreement": {"margin": 0.05, "all methods": {"on_each_member's_sign": {"agree": 3, "disagree": 0, "too_close_to_tell": 3}, "on_each_pair's_order": {"agree": 13, "disagree": 0, "too_close_to_tell": 2}}, "r²SCAN against r²SCAN+rVV10": {"on_each_member's_sign": {"agree": 3, "disagree": 0, "too_close_to_tell": 3}, "on_each_pair's_order": {"agree": 13, "disagree": 0, "too_close_to_tell": 2}, "mean_difference": -0.00833, "mean_absolute_difference_as_percent_of_the_mean_size": 1.5, "mean_absolute_difference_in_changes_between_members_as_percent_of_their_mean_size": 0.4}, "PBEsol against r²SCAN+rVV10": {"on_each_member's_sign": {"agree": 3, "disagree": 0, "too_close_to_tell": 3}, "on_each_pair's_order": {"agree": 13, "disagree": 0, "too_close_to_tell": 2}, "mean_difference": 0.0767, "mean_absolute_difference_as_percent_of_the_mean_size": 13.6, "mean_absolute_difference_in_changes_between_members_as_percent_of_their_mean_size": 10.2}, "LDA against r²SCAN+rVV10": {"on_each_member's_sign": {"agree": 3, "disagree": 0, "too_close_to_tell": 3}, "on_each_pair's_order": {"agree": 13, "disagree": 0, "too_close_to_tell": 2}, "mean_difference": 0.117, "mean_absolute_difference_as_percent_of_the_mean_size": 20.6, "mean_absolute_difference_in_changes_between_members_as_percent_of_their_mean_size": 10.8}}}, {"quantity": "the polar shift in the film's middle, as a percentage of the crystal's", "methods_and_checks": ["Single points, in VASP unless another code is named, on r²SCAN+rVV10 structures that the learned potential PET-MAD searched, at 0 K with static nuclei. One-shot HSE06 is HSE06's energy and levels on r²SCAN+rVV10's orbitals, without self-consistency. It hasn't been checked against measurements. A search with twice the effort, from another seed, found a lower form, by over 0.02 J/m², in 3 of 34 films with an ending or moved ions that keep their phase. The largest gain was 0.09 J/m², or 8% of their mean surface energy. The records give the forms so found, but a film with no such start may have missed as much. With hydrogen on the faces, the levels depend on which of several nearly tied arrangements is lowest. In 33 of our first 94 watered films with several forms, those within 0.1 eV of each other differed by over 0.5 eV in the vacuum's step, and by up to 1.9 eV, or 30% of an ionisation energy."], "members": [{"member": "at -3% biaxial strain", "note": "The bare film that its change counts from is only metastable, 0.17 J/m² over one that has left the phase, in r²SCAN+rVV10.", "r²SCAN+rVV10": 112.0}, {"member": "at -1.5% biaxial strain", "note": "The bare film that its change counts from is only metastable, 0.16 J/m² over one that has left the phase, in r²SCAN+rVV10.", "r²SCAN+rVV10": 114.0}, {"member": "at its crystal's own lattice", "note": "The bare film that its change counts from is only metastable, 0.21 J/m² over one that has left the phase, in r²SCAN+rVV10.", "r²SCAN+rVV10": 115.0}, {"member": "at +1.5% biaxial strain", "note": "The bare film that its change counts from is only metastable, 0.18 J/m² over one that has left the phase, in r²SCAN+rVV10.", "r²SCAN+rVV10": 106.0}, {"member": "at +3% biaxial strain", "note": "Its faces have over 11 μC/cm² of uncancelled charge. The bare film that its change counts from is only metastable, 0.12 J/m² over one that has left the phase, in r²SCAN+rVV10.", "r²SCAN+rVV10": 114.0}, {"member": "with its lattice free", "r²SCAN+rVV10": 120.0}]}]}